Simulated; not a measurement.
{"formula": "Sr2AuAl", "space_group": "P2_1/m", "property": "orbital make-up of the electronic states", "method": {"name": "r²SCAN, with Löwdin's projections of the states", "program": "our DFT code", "known_error": "In our tests on 61 crystals, our DFT code and VASP agreed within 0.05 eV on a centre and 1 point on a share nine times in ten, but another choice of orbitals often changes a share by 10 to 60% of itself, and typically moves a centre by 0.1 eV, or by 0.3 for an early metal's d and 0.7 for a metal's p."}, "notes": ["Our DFT code projects the states on free atoms' orbitals, made orthogonal by Löwdin's method, and our own script averages over energy, so counts and shares are approximate.", "A shell's centre is the mean energy of the middle 80% of its filled states, over all its element's atoms, and its marks are the means around their 10% and 90% points. Its count includes its share of the bonds, so a formally empty shell has one too.", "Energies are from the Fermi level, and states are counted down to −12 eV, or −17 for Al 3p. A shell may have gaps between its marks, so its centre is a mean and needn't be a level. Weight in a distant band can pull a mark far out, and the centre too.", "Densities of states are of both spins, and are converged to about 5%, except beside narrow peaks and in dips. Those at the Fermi level are averaged over about 0.1 eV, so beside a steep edge they take in its tail.", "The rest of the states lies in shells that aren't named, such as most elements' outer s, or in no orbital, as between the atoms. Most metals' empty p shells aren't projected on, so their neighbours' counts and shares take in part of that weight.", "The empty d shell of Sr is projected on for the shares, and not for the counts.", "The d shell of Sr is wide enough to take in part of the neighbours' states, so its weight at the Fermi level can be too high.", "These states are calculated without spin–orbit coupling, which would split Au 5d."], "structure": {"cell": {"a": 6.151, "b": 4.514, "c": 9.345, "beta": 102.56}, "sites": [["Sr", "2e", 0.2124, 0.25, 0.4268], ["Sr", "2e", 0.7225, 0.25, 0.9268], ["Au", "2e", 0.1673, 0.25, 0.7772], ["Al", "2e", 0.6716, 0.25, 0.2736]], "relaxed_in": "r²SCAN", "starting_structure": "a calculated one from the Alexandria database"}, "values": {"filled_shells": {"Au 5d": {"electrons_per_atom": 9.8, "centre_eV": -4.92, "lower_mark_eV": -5.4, "upper_mark_eV": -4.5}, "Al 3p": {"electrons_per_atom": 3.1, "centre_eV": -1.59, "lower_mark_eV": -5.0, "upper_mark_eV": -0.2}}, "states_at_the_fermi_level_per_eV_per_atom": 0.64, "mean_states_per_eV_per_atom_in_ranges_from_the_fermi_level": {"−1.5 to 0 eV": 0.53, "−0.3 to 0 eV": 0.65, "0 to 0.3 eV": 0.72, "0 to 1.5 eV": 0.79}, "shares_at_the_fermi_level_percent": {"Sr 4d": 44, "Al 3p": 36, "Au 5d": 3, "the rest": 18}, "states_at_the_fermi_level_per_eV_per_atom_of_its_element": {"Sr 4d": 0.55, "Au 5d": 0.071, "Al 3p": 0.91}}, "ground_state": {"method": "r²SCAN", "program": "our DFT code", "energy_above_hull_meV_per_atom": 40, "magnetic_order": "none"}, "notes_on_the_results": {"notes": ["Within 1.5 eV of the Fermi level the density of states, per eV and atom and averaged over about 0.1 eV, is highest (0.94) at +1.20 eV. Within 1.5 eV of the Fermi level it is lowest (0.36) at −1.35 eV."]}, "run_times": {"this_property": ["Our DFT code, r²SCAN single point with density of states, 2 runs (8 atoms, 192 k-points, 1,320-point k-mesh for the density of states): 31 to 34 s each on 16 vCPUs (AMD EPYC).", "Of these, the runs added for the analysis of the shells (methods run: r²SCAN) used 8.3 vCPU-minutes.", "Of these, the runs added for the analysis of the Fermi level (methods run: r²SCAN) used 9.1 vCPU-minutes.", "A calculation may also rest on runs that weren't added for it."]}}